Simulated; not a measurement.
{"formula": "Ag2FeF5", "space_group": "Immm", "property": "lattice thermal conductivity", "of": {"temperature_K": 300}, "method": {"name": "the phonons' Boltzmann equation with three-phonon, four-phonon and isotope scattering but none by spins, and wave-like tunnelling between branches, on forces from r²SCAN+U", "program": "The DFT code, phono3py 4.13 and FourPhonon 1.3, with our own scripts for the force constants", "known_error": "In our tests near 300 K, some in PBEsol, crystals that were too anharmonic for this method or had imaginary modes came out at 0.3 to 4 times the measured value."}, "notes": ["The crystal is taken as perfectly ordered, and any mixing of its elements on one kind of site, as in a solid solution, would usually lower the conductivity, and greatly if their masses differ widely.", "An element's sites are numbered in the order in which the structure lists them.", "Wavevectors q are in the reciprocal axes of the conventional cell.", "The remaining notes are on the crystal's structure and ground state.", "In our tests on five chlorides and bromides, the gap in r²SCAN with a U was up to 1.5 eV too narrow. We have tested no fluoride, whose gap may be several eV too narrow.", "r²SCAN+U can choose the wrong magnetic order, or give one to a crystal that really has none."], "caution": "Some of these results are doubtful; see the notes after them.", "values": {"conductivity_W_per_m_K": null}, "structure": {"cell": {"a": 3.91, "b": 5.593, "c": 10.06}, "sites": [["Ag", "4i", 0, 0, 0.3527], ["Fe", "2a", 0, 0, 0], ["F", "2b", 0, 0.5, 0.5], ["F", "8l", 0, 0.2433, 0.1355]], "relaxed_in": "r²SCAN+U (U = 2.5 eV on Fe)", "starting_structure": "a calculated one from the Alexandria database"}, "ground_state": {"method": "r²SCAN+U", "program": "dft", "energy_above_hull_meV_per_atom": 0, "magnetic_order": "antiferromagnetic"}, "notes_on_the_results": {"notes": ["The conductivity isn't settled, since at 300 K the calculated widths of its phonons are on average 10.9% of their frequencies, and we trust this perturbation theory only up to 8%. The fitted force constants give no imaginary phonon.", "The solution itself came to 1.66 W/(m K), as a mean over directions. That and the figures below may be far off, and count as no values. In our tests, crystals that were too anharmonic mostly came out at 0.4 to 0.9 times their measured conductivities, but CuI at 4 times. The force constants were fitted to the forces in 34 randomly displaced supercells, with Born charges found by perturbation theory with PBEsol+U, on the crystal as relaxed in that, with a U of 3.5 eV on Fe.", "By direction, the solution came to 2.30 W/(m K) along a, 1.54 along b and 1.14 along c.", "The forces are those of the antiferromagnetic state that was calculated, at 0 K. Its spins then have less symmetry than the crystal, so the fit averages the force constants over their domains, and misses the harmonic forces by 0.9%. Heat that the spins carry is left out, and so is their scattering of phonons. That scattering would lower the lattice's part, above all where the spins are disordered. In our test at 300 K, MnF₂, MnO and MnTe, and NiO and Fe₂O₃ with a U, came out at 0.7 to 1.4 times their measured conductivities, but Cr₂O₃ at 3.4 times.", "The heat capacity is 2.67 MJ/(m³ K). In displacements as large as classical thermal motion's, the cubic forces are 24% of the harmonic ones. The strongest bonds set that figure, which says little of a loosely held atom. Over all the modes, most of which carry little heat, the phonons' widths are on average 10.9% of their frequencies. Four-phonon collisions make 23% of the scattering of those that carry the heat.", "Half of the heat is carried by phonons below 58 cm⁻¹, and nine tenths below 339, in a spectrum that reaches 578. Half is carried by free paths of over 1.8 nm, in modes that hold 4.8% of the heat capacity. Half is carried by phonons that are faster than 2.0 km/s, and half by those that live longer than 1.4 ps. These medians follow whichever modes still carry the heat, so more scattering can raise them. Those figures are of the mean over directions. In the worst one, half of the heat is carried by modes that hold 0.87% of the heat capacity, and the carriers' velocities have a median component that way of 1.4 km/s, and their lifetimes a median of 2.0 ps. In the best, those are 3.2%, 2.3 km/s and 0.62 ps.", "By frequency, in steps of 50 cm⁻¹ from zero, the shares of the heat are 45, 23, 7, 6, 4, 3, 3, 2, 1 and 4%, with 2% above 500. By branch, counted from the lowest at each wavevector, the first 6 carry 18, 18, 20, 3, 3 and 4%, and the other 18 together 34%.", "These are the 8 modes with the largest shares of the heat on this mesh of 1,350 wavevectors, each with its number of equivalent wavevectors, its frequency, speed and lifetime, and their joint share: branch 3 at q = (1/15, 0, 1/5), ×4, 37 cm⁻¹, 4.5 km/s, 8.7 ps, 2.6%; branch 3 at q = (1/15, 0, 0), ×2, 32 cm⁻¹, 5.3 km/s, 11 ps, 2.2%; branch 3 at q = (0, 1/9, 0), ×2, 28 cm⁻¹, 4.2 km/s, 14 ps, 2.2%; branch 3 at q = (1/15, 1/9, 1/5), ×8, 44 cm⁻¹, 4.3 km/s, 3.9 ps, 1.9%; branch 2 at q = (0, 0, 1/5), ×2, 11 cm⁻¹, 1.7 km/s, 74 ps, 1.9%; branch 1 at q = (1/15, 0, 0), ×2, 10 cm⁻¹, 1.7 km/s, 66 ps, 1.4%; branch 3 at q = (0, 1/9, 1/5), ×4, 33 cm⁻¹, 3.5 km/s, 7.3 ps, 1.4%; branch 3 at q = (1/15, 1/9, 0), ×4, 41 cm⁻¹, 4.7 km/s, 4.0 ps, 1.3%. The modes nearest Γ also stand for the longer waves that the mesh misses, so their shares, and those of the lowest frequencies, depend on the mesh. The four-phonon rates are sampled at random, so the lifetime and share of a mode that is scattered mostly that way can be far off.", "It would be 24% higher without four-phonon scattering, the same with one isotope of each element, and the same by relaxation times. Tunnelling between modes gives 27% of it, or 0.45 W/(m K), which is left out of the shares of the heat above. Our own correction for the longest sound waves, which phono3py's mesh samples poorly, gives 6% of the conductivity. In grains of 100 nm, whose walls scatter every phonon, it is 1.53 W/(m K), or 92% as much. That includes 0.45 W/(m K) of tunnelling, which was calculated again with the walls' scattering added to the modes' widths. Of the heat in those grains, tunnelling aside, half is carried below 64 cm⁻¹ and nine tenths below 357, and the lowest three branches carry 51%. With tunnelling, the conductivity within such a grain is 2.13 W/(m K) along a, 1.42 along b and 1.04 along c. Tunnelling isn't calculated again for the mean values without four-phonon scattering and with one isotope of each element, but is held at 0.45 W/(m K).", "By the fitted force constants, the lowest optical mode at Γ is 75 cm⁻¹, moving the atoms mostly along a, with 91% of its kinetic energy on Ag; and the lowest mode of the waves that double the cell, at q = (1/2, 0, 1/2), is 32 cm⁻¹, with 52% of its kinetic energy on Ag and 48% on F (24% on F1 and 24% on F2). Under 40 cm⁻¹ the fit can be off by tens of cm⁻¹, and can hide a weak instability. A mode can be low because its atoms are heavy, so these shares needn't show which atom is held most loosely.", "At 300 K its phonons are strongly damped. Heat then also shifts their frequencies, which is left out, and can change the value by a third or more.", "A separate calculation of its harmonic spectrum, by frozen waves, found no imaginary mode at its own wavevectors.", "The remaining notes are on the crystal's structure and ground state.", "The crystal's relaxation began in space group C2/c with 16 atoms in the primitive cell, and ended within 0.03 Å of the higher symmetry of space group Immm."]}, "run_times": {"this_property": ["Drawing of randomly displaced supercells: 2 s on 4 vCPUs (AMD EPYC).", "r²SCAN+U single point, 38 runs (spin-polarised): from 26 s (96 atoms, 6 k-points) to 4.3 min (160 atoms, 12 k-points) on 16 vCPUs (AMD EPYC), summing to 59 min.", "PBEsol+U single point, 2 runs (spin-polarised): 11 s (32 atoms, 24 k-points) and 15 s (16 atoms, 180 k-points) on 16 vCPUs (AMD EPYC).", "PBEsol+U relaxation, 2 runs (32 atoms, spin-polarised): 21 s (90 k-points, 2 steps) and 25 s (24 k-points, 7 steps) on 16 vCPUs (AMD EPYC).", "PBEsol+U single point with band energies, 3 runs (16 atoms, 180 k-points, spin-polarised): from 14 s (bands at 15 k-points) to 17 s (bands at 189 k-points) on 16 vCPUs (AMD EPYC), summing to 46 s.", "PBEsol+U DFPT permittivity and Born charges with their ground state (16 atoms, 100 k-points, 144-point k-mesh for the field's response in a reduced basis, spin-polarised): 5.3 min on 16 vCPUs (AMD EPYC).", "phono3py and FourPhonon, phonon Boltzmann transport with three-phonon scattering and randomly sampled four-phonon processes, after a fit of force constants to given forces (8 atoms, 1,350 three-phonon q-points): 6.2 min on 16 vCPUs (AMD EPYC).", "Together these used 19 vCPU-hours."]}}